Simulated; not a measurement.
{"property": "how strain changes a hop's barrier", "host": "C54 TiSi2", "formula": "TiSi2", "defect": "Pd on a site of Ti paired with a vacancy of Ti", "symbol": "Pd_Ti–v_Ti", "method": "Plane-wave PAW DFT, in a supercell of 96 sites with 4×4×4 k-points, Methfessel–Paxton smearing of 0.2 eV and the defect's own symmetry, at 0 K and without vibrations, dispersion or spin–orbit coupling. The starts are the lowest form and the highest saddle of the lowest path for long-range travel that a search with elastic bands had found in r²SCAN, without strain and with an older build. That path keeps the vacancy within 4.9 Å of the guest. PBEsol relaxed the atoms to 0.005 eV/Å without strain, and to 0.01 at each strain of the series. The saddle, to twice those forces, came from a minimum-mode search on 2×2×2 k-points that tested its curvature and order once but not its ends, and was mostly followed by relaxations across that mode and our own Newton steps along it. r²SCAN and RPBE each moved the atoms again, without strain. Each method has its own lattice and elastic constants, and its cutoff's middle is 390 eV in PBEsol, 450 eV in r²SCAN and 390 eV in RPBE. Each relaxed cell was searched for lower electronic states of that symmetry. A strained one starts from the unstrained structure and magnetic order, so another form may come lower under strain. Dipoles come from the stress less the perfect supercell's, averaged over the defect's own symmetry.", "known_error": "This kind missed its check against measurements. The main methods missed five measured migration volumes, all small and four of them in metals, by 93% of their mean size on average, and one in its sign. PBEsol came within 15% on average of ten activation volumes of diffusion in Cu, Ag, Au and Al, but those are mostly the vacancy's formation. Five interstitials' anisotropies at rest in bcc metals came within 4% on average, though four were measured only as one range. No compound or saddle's anisotropy was checked. The k-mesh suits the barrier and the migration volume, in which its error mostly cancels, but is coarse for each state's own relaxation volume and dipole. ", "definitions": "Strain and stress are positive in tension. The conventional cell's a lies along x and its b in the plane of x and y, and tensors are listed as xx, yy, zz, yz, xz and xy. The elastic dipole is minus the formation energy's slope in the strain, with the atoms' chemical potentials fixed. The relaxation volume is that energy's slope in the pressure, where 1 Å³ is 6.24 meV/GPa. It's the crystal's change of volume at a fixed number of sites. An atom's listed neighbours are only its nearest, and may leave out bonds that are over about a tenth longer. So these volumes and the series leave out the new site that a vacancy's atom may take elsewhere, which its formation volume and enthalpy would include. The barrier is the saddle's energy over the lowest form's, which needn't lie beside it, and leaves out the defect's formation. The migration dipole is the saddle's less the mean over the lowest form's orientations, and a positive migration volume means that pressure raises the barrier. Under biaxial strain the crystal is a film on the named plane with a free face, and under uniaxial stress a bar along the named direction with free sides, both by linear elasticity.", "notes": ["In this host the slopes under biaxial strain or uniaxial stress may depend on the k-mesh. In three of eight repeats on a finer k-mesh in non-cubic metals, a single defect's slope under biaxial strain or uniaxial stress moved by 12 to 17%, while its volume held.", "Another saddle on the path lay within 0.15 eV of this one, and could become the highest under strain.", "Another path's top lay within 0.15 eV of this saddle, and could come lower under strain.", "The series changes the barrier by more than the margin at which the search met another form. No such rival was strained, so at the larger strains this needn't be the barrier to travel."], "host_crystal": {"space_group": "Fddd", "a_b_c_Å": {"PBEsol": [4.761, 8.179, 8.499], "r²SCAN": [4.779, 8.228, 8.52], "RPBE": [4.836, 8.321, 8.611]}, "volume_per_atom_Å3": {"PBEsol": 13.79, "r²SCAN": 13.96, "RPBE": 14.44}, "bulk_modulus_GPa": {"PBEsol": 151, "r²SCAN": 147, "RPBE": 133}, "elastic_constants_in_PBEsol_GPa": {"C11": 336, "C12": 31, "C13": 87, "C22": 338, "C23": 27, "C33": 428, "C44": 76, "C55": 111, "C66": 124}}, "lowest_form": {"structure_in_PBEsol": {"point_group_within_0.04_Å": "1", "in_words": "One Pd has 4 Si at 2.53 to 2.59 Å and 3 Si at 2.77 to 2.80 Å, and lies on a site of Ti, which in the perfect crystal has 10 neighbours at a mean 2.66 Å. A site of Ti, which in the perfect crystal has 10 neighbours at a mean 2.66 Å, is empty, with 4 Si at 2.39 to 2.45 Å and 6 Si at 2.70 to 2.83 Å from its middle.", "nearest_atoms_Å": ["Pd 0.59 1.02 1.05", "Si 0.51 -0.38 -3.08", "Si -1.69 -1.66 -3.08", "Si -1.78 -0.47 0.98", "Si 0.52 -1.75 1.02", "Si 1.83 0.30 -1.03", "Si -0.61 1.82 -1.06", "Si -0.61 0.26 3.19", "Si 1.80 1.77 3.20", "Si 1.77 -2.33 -1.07", "Si -2.95 0.33 -1.07", "Si -2.96 -2.38 -1.04", "Si -0.60 -3.76 -1.06", "Si -1.84 2.42 1.10"]}, "Bader_charges_and_volumes_in_PBEsol": "Pd -0.73 e and 17.8 Å³; the perfect host's Si -0.54 e and 15.6 Å³; the perfect host's Ti +1.08 e and 10.2 Å³", "elastic_dipole_eV": {"PBEsol": [-9.3, -1.9, -3.0, 1.8, -0.6, 0.6], "r²SCAN": [-9.6, -0.4, -3.2, 1.7, -0.6, 0.5], "RPBE": [-8.3, -0.7, -2.7, 1.5, -0.6, 0.5]}, "relaxation_volume_Å3": {"PBEsol": -5.0, "r²SCAN": -4.7, "RPBE": -4.6}}, "saddle": {"structure_in_PBEsol": {"point_group_within_0.04_Å": "1", "in_words": "One Pd has 7 Si at 2.52 to 2.77 Å, and lies on a site of Ti, which in the perfect crystal has 10 neighbours at a mean 2.66 Å. One Ti lies between the sites, with 4 Si at 2.37 to 2.50 Å. A site of Ti, which in the perfect crystal has 10 neighbours at a mean 2.66 Å, is empty, with 2 Si at 2.40 Å, 6 Si at 2.65 to 2.75 Å, 1 Si at 3.00 Å and 1 Si at 3.16 Å from its middle. A site of Ti, which in the perfect crystal has 10 neighbours at a mean 2.66 Å, is empty, with 8 Si at 2.39 to 2.82 Å and 2 Si at 3.00 to 3.02 Å from its middle. The host's other largest moves are Si by 0.44 Å and Si by 0.32 Å.", "nearest_atoms_Å": ["Pd 2.27 -2.31 0.80", "Ti -0.70 0.69 -0.26", "Si 1.27 1.25 -1.45", "Si -0.25 0.46 -3.33", "Si 0.90 2.48 2.83", "Si -2.81 0.39 0.85", "Si -1.32 1.14 2.79", "Si -2.49 -0.85 -3.37", "Si -0.15 -1.32 0.95", "Si -1.40 2.79 -1.42", "Si 3.40 -3.02 -1.33", "Si 0.92 -1.32 -1.32", "Si 3.40 -1.51 2.94", "Si 0.97 -3.03 2.92", "Si -2.54 3.05 0.77", "Si 2.16 0.56 0.80", "Si -3.72 1.19 -1.32", "Si -1.41 -2.93 -1.37", "Si -3.77 -1.56 -1.30", "Si 4.66 -3.67 0.83"]}, "Bader_charges_and_volumes_in_PBEsol": "Pd -0.71 e and 17.3 Å³; Ti +1.08 e and 11.8 Å³", "elastic_dipole_eV": {"PBEsol": [0.0, 3.8, 6.3, -5.4, -7.7, 0.1], "r²SCAN": [0.4, 5.9, 6.5, -5.1, -7.1, 0.1], "RPBE": [1.2, 5.4, 6.2, -4.8, -6.6, 0.1]}, "relaxation_volume_Å3": {"PBEsol": 3.3, "r²SCAN": 4.5, "RPBE": 5.0}}, "hop": {"largest_moves_between_its_ends": "Ti by (-1.2, -2.1, -2.2) Å", "barrier_eV": {"PBEsol": 4.35, "r²SCAN": 4.36, "RPBE": 4.03}, "migration_dipole_eV": {"PBEsol": [9.3, 5.8, 9.3, -5.4, -7.7, 0.1], "r²SCAN": [10.0, 6.4, 9.7, -5.1, -7.1, 0.1], "RPBE": [9.5, 6.1, 8.9, -4.8, -6.6, 0.1]}, "migration_volume_Å3": {"PBEsol": 8.4, "r²SCAN": 9.2, "RPBE": 9.6}, "slopes_of_the_barrier": {"meV_per_%_of_biaxial_strain": {"(0 0 1)": {"PBEsol": -126, "r²SCAN": -139, "RPBE": -132}}, "meV_per_%_of_strain_under_uniaxial_stress": {"[1 0 0]": {"PBEsol": -70, "r²SCAN": -78, "RPBE": -73}}}, "classical_rates_with_an_assumed_prefactor_of_1e13_per_s": {"at_400_°C": {"log10_of_hops_per_s": {"PBEsol": -19.6, "r²SCAN": -19.7, "RPBE": -17.2}, "factor_at_1_GPa_of_pressure": {"PBEsol": 0.41, "r²SCAN": 0.37, "RPBE": 0.36}, "range_of_the_methods_in_decades": 2.5}}}, "agreement_of_the_methods": "Each of the defect's volumes and slopes has 3 methods. Of the 5 that aren't close to zero, they agree on every sign, and their range is a median 10% of the largest size.", "series_in_PBEsol": {"hydrostatic_pressure": {"volume_change_%": [-1.5, 0.0, 1.5], "pressure_GPa": [2.35, 0.0, -2.19], "lowest_form": {"mean_distance_from_Pd_to_its_7_nearest_Si_Å": [2.643, 2.657, 2.671], "mean_distance_from_an_empty_site_of_Ti_to_its_neighbours_Å": [2.597, 2.614, 2.632]}, "saddle": {"mean_distance_from_Pd_to_its_7_nearest_Si_Å": [2.63, 2.641, 2.653], "mean_distance_from_an_empty_site_of_Ti_to_its_neighbours_less_any_that_has_left_its_site_Å": [2.696, 2.713, 2.73]}, "barrier_eV": [4.472, 4.354, 4.235]}, "biaxial_strain_on_(0 0 1)": {"strain_%": [-2.0, -1.0, 0.0, 1.0, 2.0], "stress_GPa": [-7.89, -3.73, 0.0, 3.33, 6.28], "volume_change_per_unit_strain": 1.73, "lowest_form": {"mean_distance_from_Pd_to_its_7_nearest_Si_Å": [2.629, 2.642, 2.657, 2.673, 2.688], "mean_distance_from_an_empty_site_of_Ti_to_its_neighbours_Å": [2.575, 2.594, 2.614, 2.635, 2.655]}, "saddle": {"mean_distance_from_Pd_to_its_7_nearest_Si_Å": [2.62, 2.631, 2.641, 2.652, 2.662], "mean_distance_from_an_empty_site_of_Ti_to_its_neighbours_less_any_that_has_left_its_site_Å": [2.673, 2.693, 2.713, 2.734, 2.756]}, "barrier_eV": [4.555, 4.468, 4.354, 4.218, 4.064]}, "uniaxial_stress_along_[1 0 0]": {"strain_%": [-1.0, 0.0, 1.0], "stress_GPa": [-3.27, 0.0, 3.06], "volume_change_per_unit_strain": 0.73, "lowest_form": {"mean_distance_from_Pd_to_its_7_nearest_Si_Å": [2.651, 2.657, 2.663], "mean_distance_from_an_empty_site_of_Ti_to_its_neighbours_Å": [2.606, 2.614, 2.622]}, "saddle": {"mean_distance_from_Pd_to_its_7_nearest_Si_Å": [2.634, 2.641, 2.648], "mean_distance_from_an_empty_site_of_Ti_to_its_neighbours_less_any_that_has_left_its_site_Å": [2.703, 2.713, 2.724]}, "barrier_eV": [4.417, 4.354, 4.277]}}, "run_times": ["PBEsol relaxation and search for lower states of the perfect supercell, in the DFT code (96 atoms): 91 s on 32 vCPUs (AMD EPYC).", "PBEsol relaxation and search for lower states, in the DFT code (95 atoms): 145 s on 32 vCPUs (AMD EPYC).", "PBEsol relaxations and searches for lower states under strain of the perfect supercell, in the DFT code, 3 runs (96 atoms): 197 to 378 s each on 32 vCPUs (AMD EPYC).", "PBEsol relaxations and searches for lower states under strain, in the DFT code, 3 runs (95 atoms): 358 to 617 s each on 32 vCPUs (AMD EPYC).", "PBEsol saddle search, in the DFT code (95 atoms): 176 s on 32 vCPUs (Intel Xeon).", "PBEsol saddle search and search for lower states, in the DFT code (95 atoms): 642 s on 32 vCPUs (Intel Xeon).", "PBEsol saddle searches and searches for lower states under strain, in the DFT code, 3 runs (95 atoms): 579 to 1,702 s each on 32 vCPUs (Intel Xeon).", "r²SCAN relaxation and search for lower states of the perfect supercell, in the DFT code (96 atoms): 160 s on 32 vCPUs (AMD EPYC).", "r²SCAN relaxation and search for lower states, in the DFT code (95 atoms): 443 s on 32 vCPUs (Intel Xeon).", "r²SCAN saddle search and search for lower states, in the DFT code (95 atoms): 631 s on 32 vCPUs (Intel Xeon).", "RPBE relaxation and search for lower states of the perfect supercell, in the DFT code (96 atoms): 89 s on 32 vCPUs (AMD EPYC).", "RPBE relaxation and search for lower states, in the DFT code (95 atoms): 378 s on 32 vCPUs (AMD EPYC).", "RPBE saddle search and search for lower states, in the DFT code (95 atoms): 693 s on 32 vCPUs (Intel Xeon)."]}